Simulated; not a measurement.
{"formula": "CaCl2", "space_group": "P4_2/mnm", "property": "surface energy and band edges", "of": {"face": "(1 1 0)", "termination": "Cl, with Ca2Cl2 at 1.78 Å beneath it as cut"}, "method": {"name": "r²SCAN+rVV10 on a slab, with HSE06 for the band edges that are marked so", "program": "dft", "known_error": "In our tests on ten faces, ionisation energies were on average 0.4 eV off in HSE06 and 0.8 in r²SCAN, and up to 1.1 and 1.7 too low (MgO), and seven faces' affinities 0.3 and 0.4 eV off on average, and up to 0.9 and 1.2; the surface energy is untested."}, "notes": ["The band edges are the crystal's own, and leave out the face's states in the gap.", "The cut breaks 5.4 Ca–Cl (2.72 Å) bonds per nm², for the two new faces together.", "The slab is bare and stoichiometric. A learned potential (PET-OMat) chose its cut and starting positions, from which r²SCAN+rVV10 relaxed it, with its middle held. A reconstruction may have been missed.", "The remaining notes are on the crystal's structure and ground state.", "A measured crystal that otherwise matches it is reported with a distortion to a lower symmetry, which the calculated one lacks.", "A real form can lie above another if it is made at high pressure or temperature. DFT can also misrank two forms, as r²SCAN puts rutile above anatase, and hcp Co above bcc.", "The gap of a halide in r²SCAN+rVV10 is typically 25 to 35% too narrow, by our tests."], "caution": "The crystal's structure or ground state is in some doubt; see the notes after the results.", "structure": {"cell": {"a": 6.365, "c": 4.147}, "sites": [["Ca", "2a", 0, 0, 0], ["Cl", "4f", 0.3026, 0.3026, 0]], "relaxed_in": "r²SCAN+rVV10", "starting_structure": "a calculated one from the Materials Project", "slab": {"atoms": 30, "thickness_A": 22.5, "surface_cell": {"a": 4.15, "b": 9.0, "gamma": 90.0}}}, "values": {"surface_energy_J_per_m2": 0.36, "ionisation_energy_eV": 8.26, "electron_affinity_eV": 2.38, "ionisation_energy_hse06_eV": 8.86, "electron_affinity_hse06_eV": 1.94, "gap_at_face_eV": 5.42, "filled_surface_states_above_valence_top_eV": 0.47, "tensile_surface_stress_averaged_over_directions_N_per_m": 0.2, "outer_atoms_move_out_from_slab_middle_A": {"Cl": 0.02}}, "ground_state": {"method": "r²SCAN+rVV10", "program": "dft", "energy_above_hull_meV_per_atom": 13, "magnetic_order": "none"}, "notes_on_the_results": {"notes": ["The remaining notes are on the crystal's structure and ground state.", "The crystal lies 13 meV per atom above another structure of this formula, one built by analogy in space group Pbca."]}, "run_times": {"this_property": ["The learned potential PET-OMat, first guess at the structure, which DFT may not use (6 atoms): 7 s on 4 vCPUs (AMD EPYC).", "The learned potential PET-OMat, screening and relaxations of candidate slabs, 3 runs (at most 128 atoms): from 30 s (1 face) to 3.3 min (12 faces) on 16 vCPUs (Intel Xeon), summing to 4.5 min.", "r²SCAN+rVV10 relaxation in a fixed cell, 5 runs (cell with vacuum): from 13 s (18 atoms, 8 k-points, 5 steps) to 26 s (36 atoms, 9 k-points, 5 steps) on 16 vCPUs, summing to 87 s.", "r²SCAN+rVV10 relaxation in a fixed cell (12 atoms, 12 k-points, cell with vacuum, 7 steps): 25 s on 4 vCPUs (AMD EPYC).", "r²SCAN+rVV10 single point, 9 runs: from 5 s (6 atoms, 90 k-points) to 34 s (18 atoms, 20 k-points, cell with vacuum) on 4 vCPUs, summing to 2.5 min.", "r²SCAN+rVV10 single point, 3 runs (cell with vacuum): from 9 s (30 atoms, 15 k-points) to 15 s (36 atoms, 12 k-points) on 16 vCPUs (AMD EPYC), summing to 34 s.", "r²SCAN+rVV10 single point with band energies, 3 runs (cell with vacuum): from 20 s (18 atoms, 20 k-points, bands at 26 k-points) to 33 s (36 atoms, 12 k-points, bands at 16 k-points) on 16 vCPUs (AMD EPYC), summing to 76 s.", "r²SCAN+rVV10 single point with band energies, 2 runs (6 atoms, bands at 1 k-point): 4 s (45 k-points) and 4 s (54 k-points) on 4 vCPUs.", "HSE06 single point with band energies (6 atoms, 45 k-points, bands at 4 k-points): 9 s on 16 vCPUs (AMD EPYC).", "HSE06 single point, 3 runs (cell with vacuum): from 11 s (12 atoms, 6 k-points) to 19 s (18 atoms, 6 k-points) on 16 vCPUs (AMD EPYC), summing to 46 s.", "Together these used 2.5 vCPU-hours.", "These runs were for 3 cuts of its faces together."]}}